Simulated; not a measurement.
{"formula": "TiSn9O20", "space_group": "C2/m", "property": "surface energy and band edges", "of": {"face": "(1 0 -1)", "termination": "5 O, with TiSn9O10 at 1.29 Å beneath it as cut"}, "method": {"name": "r²SCAN on a slab, with HSE06 for the band edges that are marked so", "program": "dft", "known_error": "In our tests on ten faces, ionisation energies were on average 0.4 eV off in HSE06 and 0.8 in r²SCAN, and up to 1.1 and 1.7 too low (MgO), and seven faces' affinities 0.3 and 0.4 eV off on average, and up to 0.9 and 1.2; the surface energy is untested."}, "notes": ["The band edges are the crystal's own, and leave out the face's states in the gap.", "The cut breaks 9.4 Sn–O (2.05 to 2.08 Å) bonds per nm², for the two new faces together.", "The slab is bare and stoichiometric. A learned potential (PET-OMat) chose its cut and starting positions, from which r²SCAN relaxed it, with its middle held. A reconstruction may have been missed.", "The values leave out spin–orbit coupling.", "The remaining notes are on the crystal's structure and ground state.", "The gap in r²SCAN is typically 20 to 30% too narrow, by our tests."], "caution": "Some of these results are doubtful; see the notes after them.", "structure": {"cell": {"a": 14.379, "b": 6.705, "c": 7.425, "beta": 92.48}, "sites": [["Ti", "2a", 0, 0, 0], ["Sn", "2c", 0, 0, 0.5], ["Sn", "4i", 0.1976, 0, 0.1988], ["Sn", "4i", 0.1994, 0, 0.7015], ["Sn", "4i", 0.3992, 0, 0.4013], ["Sn", "4i", 0.4012, 0, 0.9022], ["O", "4g", 0, 0.2987, 0], ["O", "4i", 0.0565, 0, 0.2469], ["O", "4i", 0.1329, 0, 0.9428], ["O", "4i", 0.2599, 0, 0.4554], ["O", "4i", 0.338, 0, 0.1451], ["O", "4i", 0.4618, 0, 0.6567], ["O", "8j", 0.1009, 0.1946, 0.5952], ["O", "8j", 0.1999, 0.3056, 0.1976]], "relaxed_in": "r²SCAN", "starting_structure": "a calculated one from the Materials Project", "slab": {"atoms": 180, "thickness_A": 20.1, "surface_cell": {"a": 6.71, "b": 15.89, "gamma": 90.0}}}, "values": {"surface_energy_J_per_m2": 1.25, "ionisation_energy_eV": 7.98, "electron_affinity_eV": 5.77, "ionisation_energy_hse06_eV": 8.87, "electron_affinity_hse06_eV": 5.6, "gap_at_face_eV": 1.61, "filled_surface_states_above_valence_top_eV": 0.44, "empty_surface_states_below_conduction_bottom_eV": 0.15, "tensile_surface_stress_averaged_over_directions_N_per_m": 0.7, "outer_atoms_move_out_from_slab_middle_A": {"O": 0.02}}, "ground_state": {"method": "r²SCAN", "program": "dft", "energy_above_hull_meV_per_atom": 11, "magnetic_order": "none"}, "notes_on_the_results": {"notes": ["The surface stress isn't converged with thickness: a thinner slab gives 1.3 N/m."]}, "run_times": {"this_property": ["The learned potential PET-OMat, first guess at the structure, which DFT may not use (30 atoms): 18 s on 4 vCPUs (Intel Xeon).", "The learned potential PET-OMat, screening and relaxations of candidate slabs, 3 runs (at most 128 atoms): from 98 s (1 face) to 14 min (15 faces) on 16 vCPUs (AMD EPYC), summing to 18 min.", "r²SCAN relaxation in a fixed cell, 5 runs (6 k-points, cell with vacuum): from 47 s (120 atoms, 6 steps) to 5.7 min (180 atoms, 7 steps) on 16 vCPUs, summing to 16 min.", "r²SCAN relaxation in a fixed cell (120 atoms, 6 k-points, cell with vacuum, 8 steps): 6 s on one H100 GPU.", "r²SCAN single point, 2 runs (120 atoms, 6 k-points, cell with vacuum): 4 s each on one H100 GPU.", "r²SCAN single point, 3 runs (30 atoms): from 42 s to 1.7 min (both of those: 48 k-points) on 4 vCPUs, summing to 3.7 min.", "r²SCAN single point, 8 runs (cell with vacuum): from 11 s (120 atoms, 2 k-points) to 3.6 min (150 atoms, 6 k-points) on 16 vCPUs, summing to 9.9 min.", "r²SCAN single point with band energies, 3 runs (6 k-points, cell with vacuum): from 6.0 min (180 atoms, bands at 14 k-points) to 7.3 min (150 atoms, bands at 17 k-points) on 16 vCPUs (Intel Xeon), summing to 20 min.", "r²SCAN single point with band energies, 2 runs (30 atoms, bands at 1 k-point): 28 s (36 k-points) and 32 s (3×3×3 k-mesh) on 4 vCPUs (Intel Xeon).", "HSE06 single point (30 atoms, 36 k-points): 38 s on 16 vCPUs (Intel Xeon).", "HSE06 single point, 3 runs (cell with vacuum): from 69 s to 3.5 min (both of those: 120 atoms, 2 k-points) on 16 vCPUs, summing to 6.3 min.", "Together these used 19 vCPU-hours and 14 s of an H100.", "These runs were for 3 cuts of its faces together."]}}